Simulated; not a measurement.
{"formula": "Sr3Te2S", "space_group": "I4/mmm", "property": "point defect", "of": {"defect": "La on Sr's site", "site": ["Sr", "4e", 0, 0, 0.3433]}, "method": {"name": "HSE06 supercell at one k-point, with the atoms held where r²SCAN+rVV10 left them after a search in PBEsol, and corrected for its size", "program": "VASP 6.6.1, with our DFT code for the band gap and the permittivities, and pydefect 0.10.1 for the correction"}, "notes": ["Charges from +1 to −3 were calculated, in a supercell of 54 atoms whose images lie 13.7 Å apart. There, at one mean-value k-point, away from Γ, VASP relaxed 21 defect structures with PBEsol, and then, with r²SCAN+rVV10, the best at each charge that the defect held. A relaxation stops, often at its first step in the second functional, once it is predicted to gain under 4 meV more in the first or 8 meV in the second, and that gain is counted. One that runs out of steps may have up to 50 meV left. The size correction (after Kumagai and Oba) uses a static permittivity of 10.3 to 15.3 by axis. Of two sites it is on the one that is lowest at a charge of +1, by 0.03 eV in PBEsol. Its other charges were started only there, and on another site its levels may differ.", "Only the nearest neighbours are listed, so longer bonds may be left out.", "The remaining notes are on the crystal's structure and ground state.", "The gap in r²SCAN+rVV10 is typically 20 to 30% too narrow, by our tests.", "With spin–orbit coupling a gap in r²SCAN+rVV10 is usually too narrow, so it needn't be nearer the real one than the gap without."], "caution": "Some of these results are doubtful; see the notes after them.", "structure": {"cell": {"a": 4.589, "c": 19.305}, "sites": [["Sr", "2a", 0, 0, 0], ["Sr", "4e", 0, 0, 0.3433], ["Te", "4e", 0, 0, 0.168], ["S", "2b", 0, 0, 0.5]], "relaxed_in": "r²SCAN+rVV10", "starting_structure": "a calculated one from the Alexandria database"}, "values": {"host_band_gap_eV": 2.5, "stable_charges": [1, 0], "further_charges_may_be_stable": true, "transition_levels": [{"charges": "+1/0", "above_valence_band_eV": 2.48, "below_conduction_band_eV": 0.03, "kind": "shallow donor"}]}, "ground_state": {"method": "r²SCAN+rVV10", "program": "our DFT code", "energy_above_hull_meV_per_atom": 64, "magnetic_order": "none"}, "notes_on_the_results": {"notes": ["VASP then ran HSE06 on three of the defect's structures and on the perfect cell, with the atoms held. Those are the states that were stable in r²SCAN or might become so, with any other spin that lay lowest in PBEsol but that neither of the two could hold, and the hybrid hasn't tested any other charge. The valence-band top is the perfect cell's highest level, moved by r²SCAN's step from its k-point to the true top, and the gap of 2.5 eV is HSE06's by our DFT code. These values leave out spin–orbit coupling, which narrows the ground state's gap by 0.26 eV.", "As the Fermi level rises through the gap, the defect's charge goes from +1 to 0. (+1/0) is shallow: no deeper state of its electron was found, and a hydrogen-like model with a calculated band mass of 0.36 free-electron masses binds it by roughly 0.027 eV. No negative state was found to be stable in the gap (though the crossing (+1/−1) lies only 0.17 eV inside the conduction band).", "Counting from the valence-band top, the study from r²SCAN+rVV10's energies, in the same gap, has (+1/0) shallow, about 0.027 eV from the conduction-band bottom by a hydrogen-like model.", "At a charge of +1, it has 1 S at 2.87 Å and 5 Te at 3.22 to 3.37 Å, where Sr had 1 S at 3.03 Å and 5 Te at 3.25 to 3.38 Å.", "Where La has a partly filled d or f shell, its levels are less sure, since its structures and spins come from semilocal functionals, and a hybrid too can misplace such a shell. At a charge of −1 the extra electrons spread widely from each of the search's usual starting structures that settled in PBEsol, whose conduction band lies too low. So four distorted starting structures were relaxed again at a k-point where that band lies 0.25 eV higher. None gave a settled structure with those electrons localised in the gap. A DX centre isn't ruled out.", "A shallow level's depth isn't the hybrid's own, since the model takes its mass and permittivity from the study in r²SCAN. HSE06 often makes so wide a gap too narrow, by a few tenths of an eV or, in the widest, by over 2 eV, so levels may lie further from one edge or both than is given, and one just inside the true gap may be missed."], "on_the_method": {"known_error": "Twenty donors' levels were 0.13 eV from measured ones on average, but the eight deeper than 0.1 eV were 0.3 off and the worst 1.2."}}, "run_times": {"this_property": ["Our DFT code, r²SCAN single point, 2 runs (6 atoms): 5 s (75 k-points) and 7 s (243 k-points) on 4 vCPUs (AMD EPYC).", "Our DFT code, r²SCAN single point with band energies, 4 runs (6 atoms): from 5 s (75 k-points, bands at 6 k-points) to 10 s (75 k-points, bands at 50 k-points) on 4 vCPUs, summing to 30 s.", "Our DFT code, HSE06 single point with band energies (6 atoms, 75 k-points, bands at 3 k-points): 66 s on 16 vCPUs (Intel Xeon).", "Our DFT code, r²SCAN DFPT Γ-point phonons, permittivity and Born charges with their ground state (6 atoms, 72 k-points, further k-points of its own for the field's response): 26 s on 16 vCPUs (Intel Xeon).", "pydefect, finite-size charge corrections, 26 runs: 2 to 3 s each on 4 vCPUs, summing to 59 s.", "Its runs, timed or not, include those on the perfect crystal, and the semilocal search for the defect's structures."]}}